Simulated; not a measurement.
{"formula": "CaCr2P2", "space_group": "I4/mmm", "property": "Bader charges", "method": {"name": "r²SCAN, with Bader's analysis of the density", "program": "our DFT code", "known_error": "In our tests on over 100 crystals, our DFT code's and VASP's mean charges of an element differed by 0.01 e in the median, and by about 0.3 e at most, in perchlorates, where our DFT code's match a calculation with all the electrons."}, "notes": ["A Bader charge is not an oxidation state: in a salt it's usually smaller, and in an alloy it also counts how the atoms share the space.", "Our own script averages the atoms' charges, and gives any maximum of the density on a bond between two like atoms of a non-metal or metalloid to those atoms.", "Electrons between the atoms, as in an electride, count as an atom's unless the density has a maximum there.", "The remaining notes are on the crystal's structure and ground state.", "r²SCAN can give a metal moments that are too large, or that the real one lacks, and can choose the wrong order.", "r²SCAN's large moments on Cr made several metals' volumes over 5% too large in our tests."], "values": {"mean_charges_e": {"Ca": 1.46, "Cr": 0.75, "P": -1.48}, "mean_basin_volumes_Å3": {"Ca": 13.7, "Cr": 12.1, "P": 24.3}}, "structure": {"cell": {"a": 3.897, "c": 11.399}, "sites": [["Ca", "2a", 0, 0, 0], ["Cr", "4d", 0, 0.5, 0.25], ["P", "4e", 0, 0, 0.3692]], "relaxed_in": "r²SCAN", "starting_structure": "a calculated one, made by putting other elements into a structure from the Materials Project or the Crystallography Open Database and relaxing it with the learned potential PET-OMat"}, "ground_state": {"method": "r²SCAN", "program": "our DFT code", "energy_above_hull_meV_per_atom": 0, "magnetic_order": "antiferromagnetic"}, "run_times": {"this_property": ["Our DFT code, r²SCAN single point with Bader charges (10 atoms, 784 k-points, spin-polarised): 18 s on 16 vCPUs (AMD EPYC)."]}}